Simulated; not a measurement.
{"series": "A molecule breaks one of a surface atom's bonds (the etchant: H₂O; the proton's relay: none; the atom's end groups: (OH)₂; the atom's bonds to the solid: 2; the earlier steps: 1 × H₂O; the kind of bond: one to the solid)", "what_changes": "the surface and its site, and where an atom has unlike bonds the one that breaks", "about": "These values are gathered from the members' own records, and the series may have further members that aren't given here. A pair of members is compared in the methods that have both. The methods disagree on it if two put it in opposite orders, each by more than any stated margin, and it's otherwise too close to tell if one is within that margin. Signs are counted likewise. A percentage is null where the mean size is within the margin. Agreement between methods doesn't show that they're right.", "quantities": [{"quantity": "the barrier from the lowest earlier minimum on the surface to the saddle, in eV", "methods_and_checks": ["Plane-wave PAW DFT on slabs in the DFT code, with no zero-point terms. A learned potential proposed the structures, r²SCAN+rVV10 converged them, and any other method is a single point on those. Where 17 saddles from the same search were set against experiments, mostly for small molecules on silicon and metals, r²SCAN+rVV10's energy from the gas was off by 0.38 eV on average (70% of their mean size), and too low in 16. Against seven measured activation energies of eliminations from silanes, halodisilanes and germanes in the gas, r²SCAN+rVV10 with zero-point terms was off by 0.18 eV on average (8%), and missed our mark on the changes between like reactions (0.28 eV off, or about 100% of their mean size). On those molecules ωB97M-V (7%) and CCSD(T) (5%) met our marks. The highest step of one atom's removal didn't predict the measured activation energies of eight whole etches of Si and SiO₂, and missed our mark. Three of those, all by halogens or their atoms, had a stage for which no path to a stable product was found, and the other five were off by 0.8 eV on average (about 80%). RPBE has no dispersion term, so can put a state that dispersion binds, as it does a large adsorbed molecule, far too high. The methods' agreement is therefore also counted without it. A value “on a cluster” is a hybrid's on the slab, corrected to the named method on a cluster that is cut from it, and so isn't independent of that hybrid's."], "members": [{"member": "Si(100)-(2×1), with one H on each dimer atom; site 1; (*Si)₂Si(OH)₂; bond to *Si (a back bond)", "note": "Its own record lists a doubt.", "r²SCAN+rVV10": 1.32, "CCSD(T) on a cluster": 1.52, "HSE06-D3(BJ)": 1.31, "rev-vdW-DF2": 1.33, "RPBE": 1.51, "ωB97M-V": 1.41}, {"member": "Si₀.₅Ge₀.₅(100)-(2×1), with one H on each dimer atom; site 1; (*Ge)₂Ge(OH)₂; bond to *Ge (a back bond)", "note": "Its own record lists a doubt.", "r²SCAN+rVV10": 1.55, "CCSD(T) on a cluster": 1.79, "HSE06-D3(BJ)": 1.68, "rev-vdW-DF2": 1.53, "RPBE": 1.54, "ωB97M-V": 1.71}, {"member": "β-Si₃N₄(0001) with 6.0 NH₂ and 6.0 NH per nm²; site 1; (*N)₂Si(OH)₂; bond to *N (a back bond)", "note": "Its own record lists a doubt. The path's start lies 0.68 eV above the adsorbed complex. No path up to it was converged, so a higher saddle may lie there. In its product the site's dative bond has parted too. A proton is held on the way by the surface's own N, so the surface helps this path as a base or a relay would. ", "r²SCAN+rVV10": 1.02, "CCSD(T) on a cluster": 1.13, "HSE06-D3(BJ)": 1.17, "rev-vdW-DF2": 1.06, "RPBE": 1.23, "ωB97M-V": 1.09}], "agreement": {"margin": 0.03, "all methods but CCSD(T) on a cluster and RPBE": {"on_each_member's_sign": {"agree": 3, "disagree": 0}, "on_each_pair's_order": {"agree": 3, "disagree": 0}}, "all methods": {"on_each_member's_sign": {"agree": 3, "disagree": 0}, "on_each_pair's_order": {"agree": 2, "disagree": 0, "too_close_to_tell": 1}}, "HSE06-D3(BJ) against r²SCAN+rVV10": {"on_each_member's_sign": {"agree": 3, "disagree": 0}, "on_each_pair's_order": {"agree": 3, "disagree": 0}, "mean_difference": 0.09, "mean_absolute_difference_as_percent_of_the_mean_size": 7.5, "mean_absolute_difference_in_changes_between_members_as_percent_of_their_mean_size": 30.2}, "rev-vdW-DF2 against r²SCAN+rVV10": {"on_each_member's_sign": {"agree": 3, "disagree": 0}, "on_each_pair's_order": {"agree": 3, "disagree": 0}, "mean_difference": 0.01, "mean_absolute_difference_as_percent_of_the_mean_size": 1.8, "mean_absolute_difference_in_changes_between_members_as_percent_of_their_mean_size": 11.3}, "ωB97M-V against r²SCAN+rVV10": {"on_each_member's_sign": {"agree": 3, "disagree": 0}, "on_each_pair's_order": {"agree": 3, "disagree": 0}, "mean_difference": 0.107, "mean_absolute_difference_as_percent_of_the_mean_size": 8.2, "mean_absolute_difference_in_changes_between_members_as_percent_of_their_mean_size": 17.0}, "CCSD(T) on a cluster against r²SCAN+rVV10": {"on_each_member's_sign": {"agree": 3, "disagree": 0}, "on_each_pair's_order": {"agree": 3, "disagree": 0}, "mean_difference": 0.183, "mean_absolute_difference_as_percent_of_the_mean_size": 14.1, "mean_absolute_difference_in_changes_between_members_as_percent_of_their_mean_size": 24.5}, "RPBE against r²SCAN+rVV10": {"on_each_member's_sign": {"agree": 3, "disagree": 0}, "on_each_pair's_order": {"agree": 2, "disagree": 0, "too_close_to_tell": 1}, "mean_difference": 0.13, "mean_absolute_difference_as_percent_of_the_mean_size": 10.5, "mean_absolute_difference_in_changes_between_members_as_percent_of_their_mean_size": 41.5}}}, {"quantity": "the largest rise on the whole way from the reactants to the products, any desorption included, in eV", "methods_and_checks": ["Plane-wave PAW DFT on slabs in the DFT code, with no zero-point terms. A learned potential proposed the structures, r²SCAN+rVV10 converged them, and any other method is a single point on those. Where 17 saddles from the same search were set against experiments, mostly for small molecules on silicon and metals, r²SCAN+rVV10's energy from the gas was off by 0.38 eV on average (70% of their mean size), and too low in 16. Against seven measured activation energies of eliminations from silanes, halodisilanes and germanes in the gas, r²SCAN+rVV10 with zero-point terms was off by 0.18 eV on average (8%), and missed our mark on the changes between like reactions (0.28 eV off, or about 100% of their mean size). On those molecules ωB97M-V (7%) and CCSD(T) (5%) met our marks. The highest step of one atom's removal didn't predict the measured activation energies of eight whole etches of Si and SiO₂, and missed our mark. Three of those, all by halogens or their atoms, had a stage for which no path to a stable product was found, and the other five were off by 0.8 eV on average (about 80%). RPBE has no dispersion term, so can put a state that dispersion binds, as it does a large adsorbed molecule, far too high. The methods' agreement is therefore also counted without it. A value “on a cluster” is a hybrid's on the slab, corrected to the named method on a cluster that is cut from it, and so isn't independent of that hybrid's."], "members": [{"member": "Si(100)-(2×1), with one H on each dimer atom; site 1; (*Si)₂Si(OH)₂; bond to *Si (a back bond)", "note": "Its own record lists a doubt.", "r²SCAN+rVV10": 1.32, "CCSD(T) on a cluster": 1.52, "HSE06-D3(BJ)": 1.31, "rev-vdW-DF2": 1.33, "RPBE": 1.51, "ωB97M-V": 1.41}, {"member": "Si₀.₅Ge₀.₅(100)-(2×1), with one H on each dimer atom; site 1; (*Ge)₂Ge(OH)₂; bond to *Ge (a back bond)", "note": "Its own record lists a doubt.", "r²SCAN+rVV10": 1.55, "CCSD(T) on a cluster": 1.79, "HSE06-D3(BJ)": 1.68, "rev-vdW-DF2": 1.53, "RPBE": 1.54, "ωB97M-V": 1.71}, {"member": "β-Si₃N₄(0001) with 6.0 NH₂ and 6.0 NH per nm²; site 1; (*N)₂Si(OH)₂; bond to *N (a back bond)", "note": "Its own record lists a doubt. In its product the site's dative bond has parted too. A proton is held on the way by the surface's own N, so the surface helps this path as a base or a relay would. ", "r²SCAN+rVV10": 1.02, "CCSD(T) on a cluster": 1.13, "HSE06-D3(BJ)": 1.17, "rev-vdW-DF2": 1.06, "RPBE": 1.23, "ωB97M-V": 1.09}], "agreement": {"margin": 0.03, "all methods but CCSD(T) on a cluster and RPBE": {"on_each_member's_sign": {"agree": 3, "disagree": 0}, "on_each_pair's_order": {"agree": 3, "disagree": 0}}, "all methods": {"on_each_member's_sign": {"agree": 3, "disagree": 0}, "on_each_pair's_order": {"agree": 2, "disagree": 0, "too_close_to_tell": 1}}, "HSE06-D3(BJ) against r²SCAN+rVV10": {"on_each_member's_sign": {"agree": 3, "disagree": 0}, "on_each_pair's_order": {"agree": 3, "disagree": 0}, "mean_difference": 0.09, "mean_absolute_difference_as_percent_of_the_mean_size": 7.5, "mean_absolute_difference_in_changes_between_members_as_percent_of_their_mean_size": 30.2}, "rev-vdW-DF2 against r²SCAN+rVV10": {"on_each_member's_sign": {"agree": 3, "disagree": 0}, "on_each_pair's_order": {"agree": 3, "disagree": 0}, "mean_difference": 0.01, "mean_absolute_difference_as_percent_of_the_mean_size": 1.8, "mean_absolute_difference_in_changes_between_members_as_percent_of_their_mean_size": 11.3}, "ωB97M-V against r²SCAN+rVV10": {"on_each_member's_sign": {"agree": 3, "disagree": 0}, "on_each_pair's_order": {"agree": 3, "disagree": 0}, "mean_difference": 0.107, "mean_absolute_difference_as_percent_of_the_mean_size": 8.2, "mean_absolute_difference_in_changes_between_members_as_percent_of_their_mean_size": 17.0}, "CCSD(T) on a cluster against r²SCAN+rVV10": {"on_each_member's_sign": {"agree": 3, "disagree": 0}, "on_each_pair's_order": {"agree": 3, "disagree": 0}, "mean_difference": 0.183, "mean_absolute_difference_as_percent_of_the_mean_size": 14.1, "mean_absolute_difference_in_changes_between_members_as_percent_of_their_mean_size": 24.5}, "RPBE against r²SCAN+rVV10": {"on_each_member's_sign": {"agree": 3, "disagree": 0}, "on_each_pair's_order": {"agree": 2, "disagree": 0, "too_close_to_tell": 1}, "mean_difference": 0.13, "mean_absolute_difference_as_percent_of_the_mean_size": 10.5, "mean_absolute_difference_in_changes_between_members_as_percent_of_their_mean_size": 41.5}}}, {"quantity": "the saddle's energy from the gas, in eV", "methods_and_checks": ["Plane-wave PAW DFT on slabs in the DFT code, with no zero-point terms. A learned potential proposed the structures, r²SCAN+rVV10 converged them, and any other method is a single point on those. Where 17 saddles from the same search were set against experiments, mostly for small molecules on silicon and metals, r²SCAN+rVV10's energy from the gas was off by 0.38 eV on average (70% of their mean size), and too low in 16. Against seven measured activation energies of eliminations from silanes, halodisilanes and germanes in the gas, r²SCAN+rVV10 with zero-point terms was off by 0.18 eV on average (8%), and missed our mark on the changes between like reactions (0.28 eV off, or about 100% of their mean size). On those molecules ωB97M-V (7%) and CCSD(T) (5%) met our marks. The highest step of one atom's removal didn't predict the measured activation energies of eight whole etches of Si and SiO₂, and missed our mark. Three of those, all by halogens or their atoms, had a stage for which no path to a stable product was found, and the other five were off by 0.8 eV on average (about 80%). RPBE has no dispersion term, so can put a state that dispersion binds, as it does a large adsorbed molecule, far too high. The methods' agreement is therefore also counted without it. A value “on a cluster” is a hybrid's on the slab, corrected to the named method on a cluster that is cut from it, and so isn't independent of that hybrid's."], "members": [{"member": "Si(100)-(2×1), with one H on each dimer atom; site 1; (*Si)₂Si(OH)₂; bond to *Si (a back bond)", "note": "Its own record lists a doubt.", "r²SCAN+rVV10": 0.82, "CCSD(T) on a cluster": 1.07, "HSE06-D3(BJ)": 0.85, "rev-vdW-DF2": 0.87, "RPBE": 1.32, "ωB97M-V": 0.94}, {"member": "Si₀.₅Ge₀.₅(100)-(2×1), with one H on each dimer atom; site 1; (*Ge)₂Ge(OH)₂; bond to *Ge (a back bond)", "note": "Its own record lists a doubt.", "r²SCAN+rVV10": 1.05, "CCSD(T) on a cluster": 1.32, "HSE06-D3(BJ)": 1.21, "rev-vdW-DF2": 1.06, "RPBE": 1.36, "ωB97M-V": 1.24}, {"member": "β-Si₃N₄(0001) with 6.0 NH₂ and 6.0 NH per nm²; site 1; (*N)₂Si(OH)₂; bond to *N (a back bond)", "note": "Its own record lists a doubt. In its product the site's dative bond has parted too. A proton is held on the way by the surface's own N, so the surface helps this path as a base or a relay would. ", "r²SCAN+rVV10": 0.43, "CCSD(T) on a cluster": 0.59, "HSE06-D3(BJ)": 0.61, "rev-vdW-DF2": 0.51, "RPBE": 0.98, "ωB97M-V": 0.54}], "agreement": {"margin": 0.03, "all methods but CCSD(T) on a cluster and RPBE": {"on_each_member's_sign": {"agree": 3, "disagree": 0}, "on_each_pair's_order": {"agree": 3, "disagree": 0}}, "all methods": {"on_each_member's_sign": {"agree": 3, "disagree": 0}, "on_each_pair's_order": {"agree": 3, "disagree": 0}}, "HSE06-D3(BJ) against r²SCAN+rVV10": {"on_each_member's_sign": {"agree": 3, "disagree": 0}, "on_each_pair's_order": {"agree": 3, "disagree": 0}, "mean_difference": 0.123, "mean_absolute_difference_as_percent_of_the_mean_size": 16.1, "mean_absolute_difference_in_changes_between_members_as_percent_of_their_mean_size": 24.2}, "rev-vdW-DF2 against r²SCAN+rVV10": {"on_each_member's_sign": {"agree": 3, "disagree": 0}, "on_each_pair's_order": {"agree": 3, "disagree": 0}, "mean_difference": 0.0467, "mean_absolute_difference_as_percent_of_the_mean_size": 6.1, "mean_absolute_difference_in_changes_between_members_as_percent_of_their_mean_size": 11.3}, "ωB97M-V against r²SCAN+rVV10": {"on_each_member's_sign": {"agree": 3, "disagree": 0}, "on_each_pair's_order": {"agree": 3, "disagree": 0}, "mean_difference": 0.14, "mean_absolute_difference_as_percent_of_the_mean_size": 18.3, "mean_absolute_difference_in_changes_between_members_as_percent_of_their_mean_size": 12.9}, "CCSD(T) on a cluster against r²SCAN+rVV10": {"on_each_member's_sign": {"agree": 3, "disagree": 0}, "on_each_pair's_order": {"agree": 3, "disagree": 0}, "mean_difference": 0.227, "mean_absolute_difference_as_percent_of_the_mean_size": 29.6, "mean_absolute_difference_in_changes_between_members_as_percent_of_their_mean_size": 17.7}, "RPBE against r²SCAN+rVV10": {"on_each_member's_sign": {"agree": 3, "disagree": 0}, "on_each_pair's_order": {"agree": 3, "disagree": 0}, "mean_difference": 0.453, "mean_absolute_difference_as_percent_of_the_mean_size": 59.1, "mean_absolute_difference_in_changes_between_members_as_percent_of_their_mean_size": 38.7}}}, {"quantity": "the adsorption energy, in eV", "methods_and_checks": ["Plane-wave PAW DFT on slabs in the DFT code, with no zero-point terms. A learned potential proposed the structures, r²SCAN+rVV10 converged them, and any other method is a single point on those. Where 17 saddles from the same search were set against experiments, mostly for small molecules on silicon and metals, r²SCAN+rVV10's energy from the gas was off by 0.38 eV on average (70% of their mean size), and too low in 16. Against seven measured activation energies of eliminations from silanes, halodisilanes and germanes in the gas, r²SCAN+rVV10 with zero-point terms was off by 0.18 eV on average (8%), and missed our mark on the changes between like reactions (0.28 eV off, or about 100% of their mean size). On those molecules ωB97M-V (7%) and CCSD(T) (5%) met our marks. The highest step of one atom's removal didn't predict the measured activation energies of eight whole etches of Si and SiO₂, and missed our mark. Three of those, all by halogens or their atoms, had a stage for which no path to a stable product was found, and the other five were off by 0.8 eV on average (about 80%). RPBE has no dispersion term, so can put a state that dispersion binds, as it does a large adsorbed molecule, far too high. The methods' agreement is therefore also counted without it. A value “on a cluster” is a hybrid's on the slab, corrected to the named method on a cluster that is cut from it, and so isn't independent of that hybrid's."], "members": [{"member": "Si(100)-(2×1), with one H on each dimer atom; site 1; (*Si)₂Si(OH)₂; bond to *Si (a back bond)", "note": "Its own record lists a doubt.", "r²SCAN+rVV10": -0.5, "CCSD(T) on a cluster": -0.45, "HSE06-D3(BJ)": -0.47, "rev-vdW-DF2": -0.46, "RPBE": -0.19, "ωB97M-V": -0.46}, {"member": "Si₀.₅Ge₀.₅(100)-(2×1), with one H on each dimer atom; site 1; (*Ge)₂Ge(OH)₂; bond to *Ge (a back bond)", "note": "Its own record lists a doubt.", "r²SCAN+rVV10": -0.5, "CCSD(T) on a cluster": -0.47, "HSE06-D3(BJ)": -0.47, "rev-vdW-DF2": -0.47, "RPBE": -0.19, "ωB97M-V": -0.47}, {"member": "β-Si₃N₄(0001) with 6.0 NH₂ and 6.0 NH per nm²; site 1; (*N)₂Si(OH)₂; bond to *N (a back bond)", "note": "Its own record lists a doubt. In its product the site's dative bond has parted too.", "r²SCAN+rVV10": -0.59, "CCSD(T) on a cluster": -0.55, "HSE06-D3(BJ)": -0.56, "rev-vdW-DF2": -0.55, "RPBE": -0.25, "ωB97M-V": -0.55}], "agreement": {"margin": 0.03, "all methods but CCSD(T) on a cluster and RPBE": {"on_each_member's_sign": {"agree": 3, "disagree": 0}, "on_each_pair's_order": {"agree": 2, "disagree": 0, "too_close_to_tell": 1}}, "all methods": {"on_each_member's_sign": {"agree": 3, "disagree": 0}, "on_each_pair's_order": {"agree": 2, "disagree": 0, "too_close_to_tell": 1}}, "HSE06-D3(BJ) against r²SCAN+rVV10": {"on_each_member's_sign": {"agree": 3, "disagree": 0}, "on_each_pair's_order": {"agree": 2, "disagree": 0, "too_close_to_tell": 1}, "mean_difference": 0.03, "mean_absolute_difference_as_percent_of_the_mean_size": 5.7, "mean_absolute_difference_in_changes_between_members_as_percent_of_their_mean_size": 0.0}, "rev-vdW-DF2 against r²SCAN+rVV10": {"on_each_member's_sign": {"agree": 3, "disagree": 0}, "on_each_pair's_order": {"agree": 2, "disagree": 0, "too_close_to_tell": 1}, "mean_difference": 0.0367, "mean_absolute_difference_as_percent_of_the_mean_size": 6.9, "mean_absolute_difference_in_changes_between_members_as_percent_of_their_mean_size": 11.1}, "ωB97M-V against r²SCAN+rVV10": {"on_each_member's_sign": {"agree": 3, "disagree": 0}, "on_each_pair's_order": {"agree": 2, "disagree": 0, "too_close_to_tell": 1}, "mean_difference": 0.0367, "mean_absolute_difference_as_percent_of_the_mean_size": 6.9, "mean_absolute_difference_in_changes_between_members_as_percent_of_their_mean_size": 11.1}, "CCSD(T) on a cluster against r²SCAN+rVV10": {"on_each_member's_sign": {"agree": 3, "disagree": 0}, "on_each_pair's_order": {"agree": 2, "disagree": 0, "too_close_to_tell": 1}, "mean_difference": 0.04, "mean_absolute_difference_as_percent_of_the_mean_size": 7.5, "mean_absolute_difference_in_changes_between_members_as_percent_of_their_mean_size": 22.2}, "RPBE against r²SCAN+rVV10": {"on_each_member's_sign": {"agree": 3, "disagree": 0}, "on_each_pair's_order": {"agree": 2, "disagree": 0, "too_close_to_tell": 1}, "mean_difference": 0.32, "mean_absolute_difference_as_percent_of_the_mean_size": 60.4, "mean_absolute_difference_in_changes_between_members_as_percent_of_their_mean_size": 33.3}}}, {"quantity": "the reaction energy, in eV", "methods_and_checks": ["Plane-wave PAW DFT on slabs in the DFT code, with no zero-point terms. A learned potential proposed the structures, r²SCAN+rVV10 converged them, and any other method is a single point on those. Where 17 saddles from the same search were set against experiments, mostly for small molecules on silicon and metals, r²SCAN+rVV10's energy from the gas was off by 0.38 eV on average (70% of their mean size), and too low in 16. Against seven measured activation energies of eliminations from silanes, halodisilanes and germanes in the gas, r²SCAN+rVV10 with zero-point terms was off by 0.18 eV on average (8%), and missed our mark on the changes between like reactions (0.28 eV off, or about 100% of their mean size). On those molecules ωB97M-V (7%) and CCSD(T) (5%) met our marks. The highest step of one atom's removal didn't predict the measured activation energies of eight whole etches of Si and SiO₂, and missed our mark. Three of those, all by halogens or their atoms, had a stage for which no path to a stable product was found, and the other five were off by 0.8 eV on average (about 80%). RPBE has no dispersion term, so can put a state that dispersion binds, as it does a large adsorbed molecule, far too high. The methods' agreement is therefore also counted without it. A value “on a cluster” is a hybrid's on the slab, corrected to the named method on a cluster that is cut from it, and so isn't independent of that hybrid's."], "members": [{"member": "Si(100)-(2×1), with one H on each dimer atom; site 1; (*Si)₂Si(OH)₂; bond to *Si (a back bond)", "note": "Its own record lists a doubt.", "r²SCAN+rVV10": -0.91, "CCSD(T) on a cluster": -0.91, "HSE06-D3(BJ)": -0.73, "rev-vdW-DF2": -0.77, "RPBE": -0.3, "ωB97M-V": -0.99}, {"member": "Si₀.₅Ge₀.₅(100)-(2×1), with one H on each dimer atom; site 1; (*Ge)₂Ge(OH)₂; bond to *Ge (a back bond)", "note": "Its own record lists a doubt.", "r²SCAN+rVV10": 0.15, "CCSD(T) on a cluster": 0.18, "HSE06-D3(BJ)": 0.3, "rev-vdW-DF2": 0.25, "RPBE": 0.61, "ωB97M-V": 0.12}, {"member": "β-Si₃N₄(0001) with 6.0 NH₂ and 6.0 NH per nm²; site 1; (*N)₂Si(OH)₂; bond to *N (a back bond)", "note": "Its own record lists a doubt. It's to the lowest product found. The path's own is -1.56 eV in r²SCAN+rVV10. The lowest product also has Si85–N99 parted, which its energy includes.", "r²SCAN+rVV10": -1.68, "CCSD(T) on a cluster": -1.61, "HSE06-D3(BJ)": -1.47, "rev-vdW-DF2": -1.52, "RPBE": -1.48, "ωB97M-V": -1.64}], "agreement": {"margin": 0.03, "all methods but CCSD(T) on a cluster and RPBE": {"on_each_member's_sign": {"agree": 3, "disagree": 0}, "on_each_pair's_order": {"agree": 3, "disagree": 0}}, "all methods": {"on_each_member's_sign": {"agree": 3, "disagree": 0}, "on_each_pair's_order": {"agree": 3, "disagree": 0}}, "HSE06-D3(BJ) against r²SCAN+rVV10": {"on_each_member's_sign": {"agree": 3, "disagree": 0}, "on_each_pair's_order": {"agree": 3, "disagree": 0}, "mean_difference": 0.18, "mean_absolute_difference_as_percent_of_the_mean_size": 19.7, "mean_absolute_difference_in_changes_between_members_as_percent_of_their_mean_size": 3.3}, "rev-vdW-DF2 against r²SCAN+rVV10": {"on_each_member's_sign": {"agree": 3, "disagree": 0}, "on_each_pair's_order": {"agree": 3, "disagree": 0}, "mean_difference": 0.133, "mean_absolute_difference_as_percent_of_the_mean_size": 14.6, "mean_absolute_difference_in_changes_between_members_as_percent_of_their_mean_size": 3.3}, "ωB97M-V against r²SCAN+rVV10": {"on_each_member's_sign": {"agree": 3, "disagree": 0}, "on_each_pair's_order": {"agree": 3, "disagree": 0}, "mean_difference": -0.0233, "mean_absolute_difference_as_percent_of_the_mean_size": 5.5, "mean_absolute_difference_in_changes_between_members_as_percent_of_their_mean_size": 6.6}, "CCSD(T) on a cluster against r²SCAN+rVV10": {"on_each_member's_sign": {"agree": 3, "disagree": 0}, "on_each_pair's_order": {"agree": 3, "disagree": 0}, "mean_difference": 0.0333, "mean_absolute_difference_as_percent_of_the_mean_size": 3.6, "mean_absolute_difference_in_changes_between_members_as_percent_of_their_mean_size": 3.8}, "RPBE against r²SCAN+rVV10": {"on_each_member's_sign": {"agree": 3, "disagree": 0}, "on_each_pair's_order": {"agree": 3, "disagree": 0}, "mean_difference": 0.423, "mean_absolute_difference_as_percent_of_the_mean_size": 46.4, "mean_absolute_difference_in_changes_between_members_as_percent_of_their_mean_size": 22.4}}}]}